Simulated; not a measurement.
{"formula": "ThRe4P2", "space_group": "Cmmm", "property": "relaxed structure and formation energy", "method": {"name": "r²SCAN", "program": "our DFT code", "known_error": "On compounds other than oxides and halides in our tests, it missed measured formation enthalpies by 0.06 eV per atom and volumes by 1.6% on average. Its competing phases and elements may have used any of our builds. Put on one zero, their energies agreed within 0.13 meV per atom in nine of ten, but about one magnetic run in fifty ended in another state."}, "notes": ["A learned potential took the relaxation's first steps, and DFT finished it. No distortion of lower symmetry was looked for, except any that an order of spins or orbitals brings, so the crystal may be unstable against one.", "The values with spin–orbit coupling rest on a further run, with no atom moved. All the others leave it out. In our tests on ThN and ThTe, the coupling raised the formation energy by 0.01 eV per atom in our DFT code, but by 0.06 and 0.03 in VASP.", "The hull is built from a list of measured and predicted phases of these elements, in the same method. Most of those were relaxed by a learned potential and then loosely by DFT, which in a few left the potential's cell as it was.", "In our tests the cohesive energies of 22 transition metals missed by 0.4 eV per atom on average, and a compound carries its elements' errors in proportion.", "In our tests the cohesive energies of Th to Cm missed by up to 1 eV per atom.", "The states at the Fermi level are averaged over about 0.1 eV.", "A label such as Re1 counts that element's sites, in the structure's order.", "The formation energy is relative to fcc Th, hcp Re and black P (measured enthalpies usually start from red P or else from white P, which lies higher).", "Our list of phases has no other structure of this formula, so none was compared.", "Thorium has no stable isotope, so this crystal is radioactive."], "values": {"formation_energy_eV_per_atom": -0.648, "energy_above_hull_meV_per_atom": 0, "cohesive_energy_eV_per_atom": 6.77, "band_gap_eV": 0.0, "states_at_fermi_level_per_eV_per_atom": 0.27, "unenhanced_sommerfeld_coefficient_mJ_per_K2_per_mol_of_atoms": 0.65, "density_g_per_cm3": 15.16, "volume_Å3_per_atom": 16.25, "magnetic_order": "none", "formation_energy_with_spin_orbit_eV_per_atom": -0.615, "band_gap_with_spin_orbit_eV": 0.0, "states_at_fermi_level_with_spin_orbit_per_eV_per_atom": 0.28, "dimensions_of_bonding": 3, "is_polar": false, "nearest_neighbours_Å": {"Re–P": 2.4, "Th–P": 3.14}, "neighbours": {"Th": "8 P at 3.14 Å and 8 Re (4 at 3.23 and 4 at 3.34 Å)", "Re1": "2 P at 2.47 Å, 8 Re (2 at 2.58, 2 at 2.65 and 4 at 2.89 Å) and 2 Th at 3.34 Å", "Re2": "2 P at 2.40 Å (116° apart), 8 Re (2 at 2.65, 2 at 2.75 and 4 at 2.89 Å) and 2 Th at 3.23 Å [1 more P at 3.10 Å]", "P": "4 Re (2 at 2.40 and 2 at 2.47 Å), 1 P at 2.48 Å and 4 Th at 3.14 Å"}, "lowest_mixture_of_other_formulas": [{"formula": "Re", "share_of_atoms": 0.381}, {"formula": "Th3P4", "space_group": "I-43d", "share_of_atoms": 0.333, "formation_energy_eV_per_atom": -1.63, "structure_is_from": "the Materials Project"}, {"formula": "Re2P", "space_group": "Pnma", "share_of_atoms": 0.286, "formation_energy_eV_per_atom": -0.307, "structure_is_from": "the Materials Project"}], "energy_above_that_mixture_meV_per_atom": -17}, "structure": {"cell": {"a": 4.087, "b": 13.697, "c": 4.065}, "sites": [["Th", "2a", 0, 0, 0], ["Re", "4i", 0, 0.3075, 0], ["Re", "4j", 0, 0.1829, 0.5], ["P", "4j", 0, 0.4095, 0.5]], "relaxed_in": "r²SCAN", "before_relaxation": {"source": "a calculated one from the Alexandria database", "space_group": "Cmmm", "cell": {"a": 4.096, "b": 13.787, "c": 4.074}, "sites": [["Th", "2a", 0, 0, 0], ["Re", "4i", 0, 0.3089, 0], ["Re", "4j", 0, 0.1828, 0.5], ["P", "4j", 0, 0.4118, 0.5]]}}, "notes_on_the_results": {"notes": ["Through its 8 P, Th shares faces with 4 Th, and edges with 4 Th. That count leaves out Re.", "The relaxed crystal is itself among the listed phases, one from Alexandria.", "No lower state came from starting with parallel spins.", "Its electrons could fill whole bands, but these overlap the next by at least 1.13 eV."]}, "run_times": {"relaxation_and_ground_state": ["The learned potential PET-MAD, first guess at the structure, which DFT may not use (7 atoms): 11 s on 4 vCPUs (Intel Xeon).", "Our DFT code, r²SCAN single point, 5 runs (7 atoms): from 11 s (72 k-points, spin-polarised) to 24 s (768 k-points) on 4 vCPUs (Intel Xeon), summing to 81 s.", "Our DFT code, r²SCAN relaxation (7 atoms, 336 k-points, 7 steps): 8 s on 16 vCPUs (Intel Xeon).", "Our DFT code, r²SCAN single point with band energies (7 atoms, 400 k-points, bands at 302 k-points): 8 s on 16 vCPUs (Intel Xeon).", "Our DFT code, r²SCAN single point with density of states (7 atoms, 192 k-points, 1,536-point k-mesh for the density of states): 24 s on 4 vCPUs (Intel Xeon).", "Our DFT code, r²SCAN+SOC single point with density of states (7 atoms, 192 k-points, 1,536-point k-mesh for the density of states): 24 s on 16 vCPUs (Intel Xeon).", "Together these used 18 vCPU-minutes."]}}